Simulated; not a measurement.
{"formula": "Ba3NpTi2O9", "space_group": "P-3m1", "property": "Mössbauer parameters", "of": {"nucleus": "237Np"}, "method": {"name": "r²SCAN", "program": "dft", "known_error": "In our tests its isomer shifts missed 6 measured ones by 6 mm/s on average, of a range of 92."}, "notes": ["The parameters are for atoms at rest. They are calculated with harder PAW data than usual. Velocities are for the γ ray of 59.54 keV. They are calculated without the U, on the structure and in the magnetic order that r²SCAN+U gave. The coupling is eQVzz, for the ground level's tabulated quadrupole moment Q of +3886 mb (Stone, IAEA, INDC(NDS)-0833, 2021).", "The isomer shift is against NpAl₂, from the density at the nucleus by a straight line that is fitted to the measured shifts of 6 sites. So few sites, of which only one is in a metal, make the known error itself unsure. The one of Np(VI) was missed by 16 mm/s when it was left out of the fit. We haven't compared this nucleus's calculated couplings with measured ones.", "Spin–orbit coupling is left out, which can move the gradients at and beside Np. In our tests it moved some heavy elements' by next to nothing, and Bi's in Bi₂Se₃ by over half.", "The gradients are those of the magnetic state, whose order, uneven filling of the orbitals or slight distortion can give a site a gradient or an asymmetry that the structure's symmetry forbids.", "The remaining notes are on the crystal's structure and ground state.", "The ground state's moments on neptunium are the spins alone, without the orbital moments that spin–orbit coupling brings. The real moments on neptunium, and their order, may be quite different, or they may vanish.", "With spin–orbit coupling a gap in r²SCAN+U is usually too narrow, so it needn't be nearer the real one than the gap without.", "r²SCAN+U can choose the wrong magnetic order, or give one to a crystal that really has none."], "caution": "The crystal's structure or ground state is in some doubt; see the notes after the results.", "values": {"sites": {"Np": {"isomer_shift_mm_per_s": -13, "quadrupole_coupling_mm_per_s": null}}}, "structure": {"cell": {"a": 5.833, "c": 7.216}, "sites": [["Ba", "1a", 0, 0, 0], ["Ba", "2d", "1/3", "2/3", 0.317], ["Np", "1b", 0, 0, 0.5], ["Ti", "2d", "1/3", "2/3", 0.8412], ["O", "3e", 0.5, 0, 0], ["O", "6i", 0.1762, 0.8238, 0.6831]], "relaxed_in": "r²SCAN+U (U = 1 eV on Np and 1.4 eV on Ti)", "starting_structure": "a calculated one from the Alexandria database"}, "ground_state": {"method": "r²SCAN+U", "program": "dft", "energy_above_hull_meV_per_atom": 18, "magnetic_order": "antiferromagnetic"}, "notes_on_the_results": {"notes": ["At Np the calculation gives a quadrupole coupling eQVzz of −29.00 mm/s, from Vzz = −14.8 along c and η = 0.01, with Vzz in 10²¹ V/m².", "No quadrupole coupling is given as a value, since the f shell may be partly filled, and this calculation can't be relied on for which of its orbitals are filled.", "No hyperfine field is given, since at Np it usually comes mostly from the 5f electrons' orbital moment, which needs spin–orbit coupling.", "The remaining notes are on the crystal's structure and ground state.", "The electrons with a U may settle in several states, and this is the lowest that a search found in this cell."]}, "run_times": {"this_property": ["r²SCAN single point, 2 runs (30 atoms, spin-polarised): 26 s (24 k-points) and 2.4 min (108 k-points) on 16 vCPUs (Intel Xeon).", "r²SCAN single point with electric field gradients (30 atoms, 108 k-points, spin-polarised, 800 eV cutoff): 2.9 min on 16 vCPUs (Intel Xeon).", "Together these used 92 vCPU-minutes."]}}